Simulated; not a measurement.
{"material": "amorphous Ge₃₅Se₃₅Te₃₀", "family": "selector and phase-change alloys", "design": {"base": "Ge", "second": "Te", "second_percent": 30, "third": "Se", "third_percent": 35, "fourth": null, "fourth_percent": 0}, "nominal_atomic_percent": {"Ge": 35.0, "Se": 35.0, "Te": 30.0}, "method": "One cell of this glass, which learned potentials quenched from the melt and DFT then relaxed. One cell's values scatter about the glass's. The melts were cooled under a load, which was chosen to bring six trial glasses near their measured densities. So fast a quench leaves more disorder than a real glass has, and the composition may really crystallise or unmix. VASP then calculated the cells in r²SCAN+rVV10 at one k-point, without spin. A cell counts as relaxed if no force is over 0.15 eV/Å. A learned potential proposes how the ions follow a strain or a field, and directions in which it slides are pinned. That can leave one cell's modulus a fifth too high. The moduli are Voigt's averages, an upper bound. Neighbours are counted within 0.4 Å of the sum of their covalent radii but not across four-membered rings, and their means are over the atoms. The mean bond length averages each kind of bond's median. The formation energy is from the elements' crystals and molecules, whose runs had their own cutoff and k-meshes, with no correction. The electrons' responses are plain r²SCAN's. The spectrum is of independent electrons on a finer mesh, with the empty bands raised by HSE06's shift. Tauc's line is fitted where α is 100,000 to 400,000 per cm. The index is at 1550 nm, from that spectrum alone. The index leaves out the defects' absorption, below the Tauc gap or under 0.25 eV in r²SCAN. A nearly gapless cell's index can be a fifth from the others'.", "check_against_measurements": {"summary": "Against measurements on chalcogenide films and glasses, this method's mean error, and its root-mean-square error in a change, were: density 3% low and 4% (32 cases, and 1 with no value); Young's modulus 14% low and 20% (32 cases); index 7% high and 11% (18 cases); dielectric constant κ 4% high and 24% (8 cases, and 2 with no value); Tauc gap 22% low and 29% (27 cases). Over amorphous materials of all sorts, they were 1% high and 2% for 50 bond lengths, and 1% high and 13% for 53 coordination numbers. Between like materials the Tauc gap did no better than predicting no change. There were too few cases to judge dielectric constant κ. No formation energy or thermal conductivity was compared.", "properties": {"density": {"bar": "met", "least_change_taken_as_resolved": "10%"}, "Young's modulus": {"bar": "missed, with an error in a change of 20%, against a bar of 13% and 44% for predicting no change", "least_change_taken_as_resolved": "22%"}, "refractive index": {"bar": "missed, with an error in a change of 11%, against a bar of 3.5% and 22% for predicting no change", "least_change_taken_as_resolved": "13%"}, "mean bond length": {"bar": "missed, with an error in a change of 2.7% among films, against a bar of 2% and 22% for predicting no change", "least_change_taken_as_resolved": "4%"}, "mean coordination number": {"bar": "missed, with an error in a change of 13% (15% among films), against a bar of 10% and 69% for predicting no change", "least_change_taken_as_resolved": "17%"}}, "failed": {"Tauc gap, between like materials": "an error in a change of 29%, against a bar of 9% and 24% for predicting no change"}}, "atoms_in_the_cell": {"Ge": 35, "Se": 35, "Te": 30}, "density_g_per_cm3": 4.77, "youngs_modulus_gpa": 19.166, "mean_coordination": 2.68, "mean_bond_length_angstrom": 2.509, "formation_energy_ev_per_atom": -0.083, "bulk_modulus_gpa": 13.414, "shear_modulus_gpa": 7.594, "failures": [], "structure_from_the_learned_potential": {"cubic_cell_side_angstrom": 14.589, "positions_angstrom": {"Ge": [[9.281, 7.38, 12.028], [13.032, 11.088, 9.544], [5.43, 0.459, 1.123], [5.976, 6.541, 8.569], [1.712, 6.951, 4.093], [5.197, 1.962, 4.26], [5.564, 0.144, 7.679], [3.854, 9.737, 7.502], [4.393, 3.347, 8.369], [6.201, 7.193, 12.602], [10.307, 9.417, 3.701], [11.921, 2.611, 6.788], [12.945, 0.178, 0.187], [1.536, 4.298, 10.177], [1.831, 10.602, 4.551], [7.772, 2.965, 6.777], [0.053, 4.053, 6.656], [1.24, 9.165, 10.031], [14.228, 2.895, 12.81], [3.564, 4.388, 12.571], [10.05, 6.097, 2.422], [11.517, 4.856, 13.614], [7.994, 12.945, 13.89], [9.044, 6.465, 5.334], [4.517, 13.143, 12.819], [12.967, 11.844, 4.227], [12.229, 8.791, 10.007], [1.116, 13.859, 11.794], [12.712, 12.998, 11.055], [10.218, 13.619, 10.756], [10.605, 12.367, 1.642], [9.858, 10.8, 8.437], [5.104, 10.211, 14.172], [4.25, 9.307, 2.77], [11.807, 0.73, 3.454]], "Se": [[7.996, 7.785, 14.026], [3.511, 8.688, 9.702], [14.14, 1.726, 6.517], [10.343, 8.329, 1.573], [4.152, 8.244, 13.26], [3.443, 11.913, 14.551], [3.1, 2.647, 10.916], [10.462, 0.167, 1.494], [9.908, 11.54, 14.105], [9.247, 11.536, 3.358], [10.032, 4.321, 0.909], [10.385, 8.458, 8.518], [6.95, 13.224, 1.414], [1.926, 4.868, 7.876], [5.694, 8.252, 6.88], [0.727, 11.157, 8.864], [2.302, 6.103, 11.479], [13.943, 3.568, 10.535], [11.849, 11.823, 7.668], [6.411, 11.546, 12.499], [6.26, 2.419, 2.12], [12.914, 11.852, 1.825], [11.728, 13.67, 5.144], [7.929, 5.579, 3.438], [14.272, 14.534, 10.044], [8.594, 8.803, 5.226], [0.542, 12.516, 4.987], [5.181, 0.784, 13.351], [6.274, 9.605, 1.538], [9.442, 11.357, 10.713], [12.413, 9.606, 4.817], [3.221, 13.132, 10.855], [12.551, 4.851, 7.479], [9.687, 14.509, 8.583], [3.409, 14.233, 2.12]], "Te": [[1.237, 8.574, 6.1], [0.647, 9.374, 12.611], [6.641, 0.029, 5.285], [2.711, 1.588, 3.607], [0.644, 4.585, 4.183], [10.406, 2.521, 4.666], [0.282, 7.67, 2.012], [1.635, 10.025, 1.923], [11.524, 6.156, 4.575], [13.988, 1.397, 2.303], [11.605, 8.47, 12.513], [6.141, 4.597, 12.452], [5.891, 12.284, 8.699], [7.264, 8.246, 10.426], [0.076, 4.899, 14.421], [7.879, 11.638, 6.914], [3.155, 1.001, 7.641], [8.48, 5.524, 7.714], [4.345, 11.206, 4.517], [4.2, 6.824, 3.393], [10.685, 2.212, 9.024], [14.183, 7.279, 9.218], [5.447, 4.068, 5.725], [14.26, 11.983, 13.092], [6.706, 2.0, 9.155], [8.45, 0.312, 12.273], [2.686, 4.08, 0.422], [11.805, 2.088, 13.091], [1.296, 1.016, 13.707], [9.693, 4.882, 11.576]]}}, "structure_relaxed_by_dft": {"cubic_cell_side_angstrom": 14.705, "positions_angstrom": {"Ge": [[9.58, 7.451, 12.068], [13.075, 11.44, 9.852], [5.438, 0.543, 0.986], [6.002, 6.586, 8.648], [1.568, 6.924, 4.011], [5.207, 1.997, 4.211], [5.711, 0.254, 7.651], [3.727, 9.499, 7.362], [4.473, 3.45, 8.328], [6.521, 7.049, 12.633], [10.297, 9.679, 3.728], [12.018, 2.657, 6.866], [13.099, 0.194, 0.131], [1.711, 4.292, 10.312], [1.523, 10.509, 4.474], [7.735, 3.126, 6.592], [0.062, 4.091, 6.799], [1.327, 9.34, 10.195], [14.464, 2.857, 12.941], [3.83, 4.29, 12.633], [10.27, 6.315, 2.467], [11.924, 5.01, 13.715], [7.897, 13.066, 13.868], [9.128, 6.577, 5.36], [4.05, 13.233, 13.307], [12.937, 12.082, 4.216], [12.375, 9.067, 10.099], [0.994, 13.746, 11.791], [12.558, 13.274, 11.552], [10.215, 13.778, 10.641], [10.461, 12.711, 1.673], [9.954, 10.957, 8.489], [5.534, 10.048, 14.425], [4.476, 9.632, 2.564], [11.816, 0.827, 3.438]], "Se": [[8.298, 7.597, 14.084], [3.502, 8.604, 9.62], [14.236, 1.777, 6.568], [10.493, 8.559, 1.613], [4.569, 8.052, 13.491], [3.594, 10.939, 0.731], [3.226, 2.574, 11.016], [10.262, 0.381, 1.637], [9.845, 11.753, 14.274], [9.219, 11.789, 3.454], [10.525, 4.517, 0.99], [10.562, 8.613, 8.59], [6.95, 13.414, 1.294], [1.963, 4.895, 7.992], [5.572, 7.985, 6.73], [0.65, 11.284, 9.013], [2.593, 6.055, 11.61], [14.212, 3.609, 10.686], [11.926, 12.092, 7.845], [6.248, 11.625, 12.686], [6.228, 2.494, 2.073], [12.747, 12.071, 1.805], [11.776, 13.918, 5.178], [8.14, 5.657, 3.397], [14.164, 14.646, 10.259], [8.538, 8.901, 5.148], [0.412, 12.528, 5.05], [5.114, 0.804, 13.382], [6.721, 9.504, 1.716], [9.348, 11.526, 10.699], [12.344, 9.911, 4.929], [3.192, 13.403, 11.002], [12.67, 4.879, 7.611], [9.508, 0.019, 8.494], [3.664, 14.18, 2.194]], "Te": [[1.155, 8.459, 6.126], [1.821, 9.817, 12.712], [6.748, 0.136, 5.234], [2.754, 1.385, 3.59], [0.846, 4.436, 4.343], [10.462, 2.593, 4.78], [14.303, 7.486, 2.413], [0.773, 9.906, 2.022], [11.646, 6.417, 4.7], [14.032, 1.43, 2.31], [11.655, 8.865, 12.61], [6.404, 4.468, 12.398], [6.009, 12.615, 8.78], [7.505, 8.289, 10.528], [0.442, 4.805, 14.575], [7.744, 11.349, 7.071], [3.285, 1.104, 7.668], [8.448, 5.594, 7.717], [4.063, 11.196, 4.579], [3.903, 7.111, 2.865], [10.763, 2.153, 9.055], [14.321, 7.429, 9.6], [5.362, 4.19, 5.601], [14.599, 11.703, 13.153], [6.834, 2.207, 9.034], [8.416, 0.282, 12.237], [2.969, 3.82, 0.361], [11.957, 2.25, 13.233], [1.094, 0.735, 13.842], [10.241, 5.045, 11.519]]}}, "run_times": ["melt and quench on a learned NEP in LAMMPS, and an anneal on PET-MAD-S 1.6, 6 runs (100 atoms): 678 to 720 s each on 4 vCPUs (Intel Xeon).", "r²SCAN+rVV10 relaxation in VASP, 6 runs (100 atoms): 374 to 1,259 s each on 16 vCPUs (AMD EPYC, Intel Xeon).", "r²SCAN response to a field in VASP, 4 runs (100 atoms): 1,137 to 2,491 s each on 16 vCPUs (AMD EPYC, Intel Xeon).", "r²SCAN+rVV10 force constants in VASP, 4 runs (100 atoms): 452 to 504 s each on 16 vCPUs (AMD EPYC, Intel Xeon).", "r²SCAN+rVV10 elastic constants in VASP, 6 runs (100 atoms): 682 to 1,099 s each on 16 vCPUs (AMD EPYC, Intel Xeon).", "HSE06 levels in VASP, 4 runs (100 atoms): 222 to 273 s each on 16 vCPUs (AMD EPYC).", "r²SCAN optical spectrum in VASP, 4 runs (100 atoms): 489 to 552 s each on 16 vCPUs (AMD EPYC)."]}